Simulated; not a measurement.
{"formula": "KIBr4", "space_group": "I4/mcm", "property": "refractive index and optical absorption", "method": {"name": "r²SCAN+rVV10 by independent particles, moved to HSE06's gap, without excitons, local fields, phonons or spin–orbit coupling", "program": "dft", "known_error": "In our tests on 54 crystals with direct gaps over 1.2 eV, it missed the refractive index measured below the gap by 3% on average, while Abbe numbers were about a quarter too high, and absorption near the edge was often only half the measured."}, "notes": ["Local fields, which are strong in a molecule or a molecular ion, would lower the index most along its bonds, and can halve the birefringence. If p, d or f levels of I form a band edge, spin–orbit coupling mixes them, which can brighten a weak or forbidden transition, though not one that parity forbids.", "The onsets share the error of HSE06's gap. In our tests on 150 semiconductors to which it gave 1 to 4 eV, HSE06 missed the measured gap by 0.3 eV on average, and was up to about 1 eV too narrow in ionic ones.", "Coordinates of k are in the reciprocal axes of the conventional cell.", "The remaining notes are on the crystal's structure and ground state.", "The gap of a halide in r²SCAN+rVV10 is typically 25 to 35% too narrow, by our tests.", "With spin–orbit coupling a gap in r²SCAN+rVV10 is usually too narrow, so it needn't be nearer the real one than the gap without."], "caution": "Some of these results are doubtful; see the notes after them.", "structure": {"cell": {"a": 7.869, "c": 13.839}, "sites": [["K", "4a", 0, 0, 0.25], ["I", "4d", 0, 0.5, 0], ["Br", "16l", 0.1738, 0.6738, 0.1355]], "relaxed_in": "r²SCAN+rVV10", "starting_structure": "a calculated one from the Alexandria database"}, "values": {"refractive_index_at_long_wavelengths": 2.34, "electronic_permittivity": 5.5, "refractive_index_at_589_nm": 2.74, "refractive_index_at_589_nm_by_polarisation": {"across c": 2.49, "along c": 3.18}, "birefringence_at_long_wavelengths": 0.452, "birefringence_at_589_nm": 0.684, "abbe_number": null, "onset_of_direct_absorption_at_1_per_μm_eV": 2.66, "onset_above_band_gap_eV": 0.12, "onset_of_direct_absorption_at_10_per_μm_eV": 2.8, "direct_absorption_at_589_nm_per_μm": 0, "efficiency_of_an_ideal_solar_cell_0.5_μm_thick_by_direct_absorption_percent": 9.0}, "ground_state": {"method": "r²SCAN+rVV10", "program": "dft", "energy_above_hull_meV_per_atom": 0, "magnetic_order": "none"}, "notes_on_the_results": {"notes": ["Every transition is moved up by 0.53 eV, which makes the least direct gap 2.63 eV, as in HSE06. The band gap in HSE06 is 2.54 eV, and without phonons nothing is absorbed between the two.", "The transition across r²SCAN+rVV10's least direct gap, at the zone-boundary point k = (0.5, 0.5, 0), is forbidden or nearly so: its Kane energy 2|p|²/m is under 0.01 eV. The first transition at that point whose mean Kane energy is 1 eV or more lies 0.17 eV higher.", "The polarisations' onsets lie close together: their spread, from where one reaches 1 per μm to where all do, is 0.01 eV.", "Up to 10 eV, the mean ε₂, smoothed by 0.1 eV, has a peak of 13 at 3.0 eV.", "The mean index rises by 0.5996 from 656 to 486 nm, for an Abbe number of 2.9, which doesn't count, since the crystal absorbs at or near those wavelengths.", "Sunlight (AM1.5G) offers 5.7 mA/cm² above the band gap of 2.54 eV, of which a film 500 nm thick on a mirror, with no reflection at its front, absorbs 4.4 by direct transitions. With only the radiative loss of a perfect absorber with that gap, a film's efficiency would be 9.0%.", "Spin–orbit coupling, which is left out, narrows the least direct gap by 0.26 eV, and may move the onsets by as much."]}, "run_times": {"this_property": ["HSE06 single point with band energies (12 atoms, 3×3×3 k-mesh, bands at 7 k-points): 28 s on 16 vCPUs (Intel Xeon).", "r²SCAN+rVV10 single point with independent-particle optics (12 atoms, 36 k-points, 18-point k-mesh for the optics, 127 bands, k·p interpolation between the k-points): 34 s on 4 vCPUs (Intel Xeon).", "r²SCAN+rVV10 single point with independent-particle optics (12 atoms, 36 k-points, 1 k-point for the optics, 25 empty bands): 30 s on 4 vCPUs (Intel Xeon).", "Together these used 12 vCPU-minutes."]}}